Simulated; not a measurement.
{"what": "Modifying a surface, as before an etch: added O, on bare NbN(100)", "coverage": "1 O atom in the cell, which is 1.3 per nm², or 1/8 for each (1×1) cell of the unreconstructed face", "series": "The coverage changes, through 1, 2, 4, 6, 8, 12 and 16 in the cell.", "method": "Plane-wave PAW DFT in our DFT code, with a smooth cutoff centred on 570 eV, a shifted 4×4 mesh, a dipole correction, and Gaussian smearing of 0.2 eV, extrapolated to zero. Slabs and gases were relaxed in r²SCAN+rVV10. RPBE and rev-vdW-DF2 are single points on the r²SCAN+rVV10 structures and lattice, and of those only rev-vdW-DF2 has dispersion. The cell keeps the untreated lattice, so a modified layer can be strained. Energies have no zero-point, thermal or spin–orbit terms, and none is a barrier. Each slab's energy had a search for lower electronic states, spin-polarised ones included. Each gas is the lowest of a few shapes, in each functional's own lowest spin, which needn't be the measured ground state.", "starting_surface": "Nb₃₂N₃₂, over 77.5 Å². The slab was cut from the bulk crystal, with 4 atomic layers. The lowest 2 are held at the bulk's places.", "search": "Basin hopping with short anneals, on the learned potentials PET-MAD-XS and PET-MAD-S (1.6), which have no spin, tried 4,825 structures, with the added atoms on the surface, in its bonds and beneath it. The lowest structures on like materials and with other added elements were also tried here, first on a learned potential. The surface's own atoms could move, but none was added or lost. A structure didn't count if a molecule had come off, if two like added atoms had bonded, if one lay among the held atoms, or if it stood over 6 Å above the starting top. DFT calculated 1 of them and relaxed 1, with PET-MAD-S choosing the optimiser's steps. DFT ranked them without spin, apart from the few that had a search for lower states. The lowest in this cell needn't be the real surface's form, nor one that it can reach.", "known_errors": "This surface's values haven't been checked against measurements. On elemental metals, r²SCAN+rVV10 overbound 14 measured adatoms by a mean 12% of their bonds (0.41 eV), and RPBE erred by 5%. Against nine measured enthalpies of reactions among main-group gases, the bare electronic energies were off by a mean 2% (0.16 eV) in r²SCAN+rVV10, 8% in RPBE, 5% in rev-vdW-DF2 and 2% in HSE06. Against four of tungsten's fluorides, which also lack spin–orbit coupling, r²SCAN+rVV10 overbound by a mean 7% (0.9 eV). Removal energies haven't been checked against measurements, and aren't etch rates. They can jump by several eV between coverages, with how well the hole heals. Of about 1,600 whose remaining atoms another calculation also reached, a fifth were over 10% lower with the rest in its lowest known form. RPBE's removal energies can be far below the others'. In one test each on Si, TiN and HfO₂, relaxing the slabs in RPBE at its own volume raised them by 1, 5 and 19% (up to 0.65 eV), which closed under a fifth of that difference. A second search, twice as hard and from another seed, ended over 0.05 eV a cell above or below the first in 3 of 78 plain overlayers, and in 33 of 76 rebuilt layers. Those 33 differed by a median 3% of the mean reaction energy (0.04 eV), and four by over 10%. On the same structures and one k-point, VASP differed from our DFT code by a mean 0.7% in both 173 reaction energies (0.01 eV) and 100 removal energies (0.03 eV). Lower structures can still have been missed. A rebuilt layer's shift of levels depends on the structure that its search ended in, which all the methods share. In 76 such layers a second search moved it by a mean 22% (0.24 eV) in r²SCAN+rVV10, and by up to 2 eV, with a change of sign. It moved 78 plain overlayers' shifts by a mean 4%, and seven of those by 0.05 to 0.5 eV.", "lowest_structure_in_r²SCAN+rVV10": "Back bonds broken in the cell: 1. Added atoms that lie beneath a neighbour: 0.", "reaction_energies_eV (negative is downhill)": [{"reaction": "1/2 O₂(g) → O(surface)", "mean_from_the_starting_surface": {"r²SCAN+rVV10": -3.58, "RPBE": -3.21, "rev-vdW-DF2": -3.37}, "methods_on_its_sign": "they agree"}, {"reaction": "O(g) → O(surface)", "mean_from_the_starting_surface": {"r²SCAN+rVV10": -6.42, "RPBE": -6.1, "rev-vdW-DF2": -6.45}, "methods_on_its_sign": "they agree"}, {"reaction": "H₂O(g) → O(surface) + H₂(g)", "mean_from_the_starting_surface": {"r²SCAN+rVV10": -1.1, "RPBE": -0.85, "rev-vdW-DF2": -0.95}, "methods_on_its_sign": "they agree"}], "taking_off_an_atom": {"about": "The energy to take one atom of the surface into the gas, alone or with ligands from within 5 Å. PET-MAD-S ranked up to 12 unlike atoms that have enough within that reach, mostly with only their own and the nearest others, and DFT relaxed what the easiest of those left behind. That had no further search, so each value is an upper bound on its reaction's energy in this cell. A lone atom was taken from a modified site. Bonds and moves are net changes, since a like atom can drop into the hole. Only these products were tried.", "from_this_surface": [{"leaves_as": "NbO(g)", "its_unpaired_electrons_in_r²SCAN+rVV10": 3, "energy_eV": {"r²SCAN+rVV10": 7.39, "RPBE": 6.13, "rev-vdW-DF2": 7.46}, "methods_on_the_sign": "they agree", "bonds_cut": {"Nb–N": 4}, "its_ligands": "It had 1 of its 1 ligand already.", "atoms_tried": 2, "largest_move_of_the_rest_Å": 0.22}, {"leaves_as": "NO(g)", "its_unpaired_electrons_in_r²SCAN+rVV10": 1, "energy_eV": {"r²SCAN+rVV10": 7.36, "RPBE": 6.1, "rev-vdW-DF2": 6.93}, "methods_on_the_sign": "they agree", "bonds_cut": {"Nb–N": 5, "Nb–O": 1}, "net_bonds_gained_by_the_rest": {"Nb–N": 1}, "its_ligands": "It had none of its 1 ligand, and took 1 from other atoms.", "atoms_tried": 2, "largest_move_of_the_rest_Å": 0.73}], "from_the_starting_surface": [{"leaves_as": "Nb(g)", "its_unpaired_electrons_in_r²SCAN+rVV10": 5, "energy_eV": {"r²SCAN+rVV10": 8.64, "RPBE": 7.92, "rev-vdW-DF2": 9.38}, "methods_on_the_sign": "they agree", "bonds_cut": {"Nb–N": 5}, "atoms_tried": 1, "largest_move_of_the_rest_Å": 0.2}]}, "the_modified_layer": {"about": "All in r²SCAN+rVV10, as means over each group. For the surface's own atoms, two numbers are the values before and after the modification. Bonds are judged by distance. A back bond joins two of the starting surface's atoms, other than H and terminal groups, and counts as broken once it's 25% longer or another atom has gone into it. ICOHP (more negative for a stronger covalent bond, and not a bond energy) and the bond order ICOBI come from our DFT code's own, still provisional projection, and compare only between bonds of the same elements. Bader's charges are left out where their basins are in doubt. Löwdin's depend on the projection, and show only trends.", "added_atoms": [{"atoms": "1 O, bonded to 1 Nb", "height_over_those_Å": 1.7, "Bader_charge_e": -0.93, "Löwdin_charge_e": -0.47, "O–Nb": {"length_Å": 1.705, "ICOHP_eV": -12.14, "ICOBI": 2.03}}], "lowest_and_highest_added_atom_over_the_starting_top_Å": [2.1, 2.1], "mean_distance_to_the_nearest_like_added_atom_Å": {"O": 8.81}, "the_surface's_atoms": [{"atoms": "1 Nb, bonded to 1 O of the added atoms", "rise_Å": 0.7, "Bader_charge_e": [1.81, 2.36], "change_of_Löwdin_charge_e": 0.35, "back_bonds_an_atom": {"before": 5.0, "kept": 4.0, "broken": 1.0}, "kept_back_bonds": {"to": "N", "length_Å": [2.222, 2.224], "ICOHP_eV": [-3.57, -3.45], "ICOBI": [0.533, 0.504]}}], "broken_back_bonds_in_the_cell": 1}, "levels_eV": {"work_function_before_and_after": {"r²SCAN+rVV10": [3.18, 3.98], "RPBE": [3.0, 3.8], "rev-vdW-DF2": [3.56, 4.3]}, "its_change": {"r²SCAN+rVV10": 0.81, "RPBE": 0.8, "rev-vdW-DF2": 0.75}}, "other_structures": {"others_that_r²SCAN+rVV10_relaxed_to_within_0.01_to_0.2_eV_a_cell": 0}, "structure": {"about": "Relaxed in r²SCAN+rVV10, in Cartesian Å, and without its 32 deepest atoms.", "cell": [[8.805, 0.0, 0.0], [0.0, 8.805, 0.0], [0.0, 0.0, 26.0]], "added": ["O 2.22 2.22 10.86"], "others": ["Nb 2.20 2.20 9.16", "N 0.03 6.60 8.76", "N 6.60 0.02 8.76", "N 6.60 4.42 8.76", "N 4.42 6.60 8.75", "N 2.20 0.04 8.70", "N 0.04 2.21 8.69", "N 4.38 2.19 8.66", "N 2.19 4.38 8.64", "Nb 6.63 6.63 8.46", "Nb 8.78 8.77 8.45", "Nb 4.40 8.78 8.45", "Nb 2.23 6.65 8.45", "Nb 6.64 2.23 8.45", "Nb 8.78 4.41 8.45", "Nb 4.38 4.38 8.43", "Nb 2.33 8.73 6.49", "Nb 8.74 2.32 6.48", "Nb 6.75 4.30 6.47", "Nb 6.73 8.70 6.47", "Nb 8.70 6.72 6.47", "Nb 4.30 6.74 6.47", "N 2.14 2.14 6.46", "Nb 4.29 2.34 6.46", "Nb 2.35 4.29 6.46", "N 6.50 6.49 6.40", "N 4.53 0.14 6.40", "N 0.15 4.52 6.39", "N 0.12 0.12 6.39", "N 6.52 2.09 6.39", "N 2.09 6.52 6.39", "N 4.55 4.54 6.38"]}, "run_times": ["r²SCAN+rVV10 relaxation of the starting surface in our DFT code, with other functionals' single points (64 atoms): 2,398 s on 16 vCPUs (Intel Xeon).", "r²SCAN+rVV10 relaxations of a gas in our DFT code, with other functionals' single points, 7 runs (1 to 3 atoms): 29 to 1,162 s each on 8 vCPUs (AMD EPYC, AMD EPYC 9755).", "relaxations with the treatment undone, on the learned potential PET-MAD-S (1.6): 17 s on 32 vCPUs (Intel Xeon 6975P-C).", "r²SCAN+rVV10 relaxations of the surfaces that products leave behind, in our DFT code, with other functionals' single points, 2 runs (63 atoms): 1,122 to 1,944 s each on 32 vCPUs (AMD EPYC 9755, Intel Xeon 6975P-C).", "basin hopping on the learned potentials PET-MAD-XS and PET-MAD-S (1.6), 2 runs (65 atoms): 531 to 779 s each on 16 vCPUs (AMD EPYC).", "r²SCAN+rVV10 relaxations of a coverage's candidates in our DFT code, with other functionals' single points (65 atoms): 1,257 s on 32 vCPUs (AMD EPYC 9755).", "relaxations with a learned potential, and not DFT, 2 runs (65 atoms): 1 s each on one shared H100.", "a look for atoms to remove, on the learned potential PET-MAD-S (1.6): 18 s on 32 vCPUs (AMD EPYC 9755)."]}